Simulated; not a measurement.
{"formula": "Ba3B2Se6", "space_group": "C2/m", "property": "refractive index and optical absorption", "method": {"name": "r²SCAN+rVV10 by independent particles, moved to HSE06's gap, without excitons, local fields, phonons or spin–orbit coupling", "program": "dft", "known_error": "In our tests on 54 crystals with direct gaps over 1.2 eV, it missed the refractive index measured below the gap by 3% on average, while Abbe numbers were about a quarter too high, and absorption near the edge was often only half the measured."}, "notes": ["Local fields, which are strong in a molecule or a molecular ion, would lower the index most along its bonds, and can halve the birefringence.", "The onsets share the error of HSE06's gap. In our tests on 150 semiconductors to which it gave 1 to 4 eV, HSE06 missed the measured gap by 0.3 eV on average, and was up to about 1 eV too narrow in ionic ones.", "Coordinates of k are in the reciprocal axes of the conventional cell.", "The remaining notes are on the crystal's structure and ground state.", "The gap in r²SCAN+rVV10 is typically 20 to 30% too narrow, by our tests."], "structure": {"cell": {"a": 7.555, "b": 6.951, "c": 12.631, "beta": 101.15}, "sites": [["Ba", "2a", 0, 0, 0], ["Ba", "4i", 0.165, 0, 0.3529], ["B", "4i", 0.2558, 0, 0.7625], ["Se", "4i", 0.3099, 0, 0.6143], ["Se", "8j", 0.1976, 0.2396, 0.8264]], "relaxed_in": "r²SCAN+rVV10", "starting_structure": "a calculated one from the Alexandria database"}, "values": {"refractive_index_at_long_wavelengths": 2.28, "electronic_permittivity": 5.2, "refractive_index_at_589_nm": 2.43, "refractive_index_at_589_nm_by_polarisation": {"at 27° from a": 2.18, "at 16° from c": 2.53, "along b": 2.56}, "birefringence_at_long_wavelengths": 0.288, "birefringence_at_589_nm": 0.386, "abbe_number": null, "onset_of_direct_absorption_at_1_per_μm_eV": 2.7, "onset_above_band_gap_eV": 0.15, "onset_of_direct_absorption_at_10_per_μm_eV": 3.38, "direct_absorption_at_589_nm_per_μm": 0, "efficiency_of_an_ideal_solar_cell_0.5_μm_thick_by_direct_absorption_percent": 7.7}, "ground_state": {"method": "r²SCAN+rVV10", "program": "dft", "energy_above_hull_meV_per_atom": 68, "magnetic_order": "none"}, "notes_on_the_results": {"notes": ["Every transition is moved up by 0.44 eV, which makes the least direct gap 2.66 eV, as in HSE06. The band gap in HSE06 is 2.55 eV, and without phonons nothing is absorbed between the two.", "The transition across r²SCAN+rVV10's least direct gap, at the zone-boundary point k = (1, 0, 0), is allowed: its Kane energy 2|p|²/m is 1.55 eV, as a mean over polarisations.", "Some polarisation reaches 1 per μm at 2.66 eV, and at 3.29 eV all of them do, a spread of 0.62 eV. The first polarisation lies along b and the last at 34° from a, 90° apart.", "Up to 10 eV, the mean ε₂, smoothed, has a peak of 6.8 at 6.3 eV.", "The mean index rises by 0.1515 from 656 to 486 nm, for an Abbe number of 9.4, which doesn't count, since the crystal absorbs at or near those wavelengths.", "Sunlight (AM1.5G) offers 5.6 mA/cm² above the band gap of 2.55 eV, of which a film 500 nm thick on a mirror, with no reflection at its front, absorbs 3.7 by direct transitions. With only the radiative loss of a perfect absorber with that gap, a film's efficiency would be 7.7%."]}, "run_times": {"this_property": ["HSE06 single point with band energies (11 atoms, 30 k-points, bands at 9 k-points): 38 s on 16 vCPUs (AMD EPYC).", "r²SCAN+rVV10 single point with independent-particle optics, 2 runs (11 atoms, 48 k-points): 32 s (1 k-point for the optics, 36 empty bands) and 10 min (73 empty bands) on 4 vCPUs (AMD EPYC).", "Together these used 52 vCPU-minutes."]}}